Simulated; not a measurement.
{"material": "amorphous SiO₂/largely crystalline HfO₂ with an oxide layer of 75% B and 25% Sn", "family": "dipole layers between amorphous silica and largely crystalline hafnia", "design": {"dopant": "Sn", "codopant": "B", "share": 75}, "added_cations_1e14_per_cm2": {"B": 5.44, "Sn": 1.81}, "method": "Learned potentials made this structure. NEP89 quenched the two films, and PET-MAD relaxed them, and then, with every mass set to 25 u, melted the middle of the stack at 5000 K, held it at 3200 K for 4.5 ps, cooled it to 1400 K in 9 ps and then to 100 K, and relaxed it. r²SCAN at 500 eV (PAW, Γ point, dipole correction) then relaxed it for up to 12 steps, towards 0.12 eV/Å. Atoms tagged 0 stayed where the potentials put them, and those tagged 2 moved as one body. The undoped stacks' and crystalline oxides' values were calculated beforehand in the DFT code, with the same PAW files. A threshold shift is the vacuum step of a blank, which is the same stack with a layer of HfO₂, less this stack's.", "check_against_measurements": "This method missed its check: for six elements, differences between mean shifts were 0.32 V off, where 0.25 was allowed and predicting no change gives 0.44. That supports a large change's direction, and not its size. The other quantities are unchecked. No measured shift was compared for B. No measured shift was compared for Sn.", "limits": "There is no silicon channel, gate metal or fixed charge, and the layer was put at the interface by hand. The potentials have no explicit long-range electrostatics. PET-MAD's energies favour large dipoles more than r²SCAN's do, so it probably exaggerates differences between layers. The slab's free faces can set its gap. The melt's height is fixed by an assumed volume for each oxide, which the added thickness mostly repeats.", "note": "This is one small glass. Its step scatters from glass to glass by 0.6 to 1.2 V, depending on the layer, so only the mean of many is a prediction. A state's shares are as the DFT code divides it among the atoms, and another division would give other shares.", "zero_of_the_shifts": "The blank only adds HfO₂ to HfO₂, which should shift nothing, yet its vacuum step lies 0.26 ± 0.05 V from that of the stack with no layer, for an unknown cause. So the zero of these shifts is unsure by about that much, and those from the blank were mostly more negative than the measured ones. This layer's mean shift is negative from the blank and positive from the stack with no layer, so the calculation doesn't show which way it moves a threshold.", "threshold_shift_of_all_cells_V": {"mean": -0.013, "standard_error": 0.08, "cells": 111, "mean_from_the_stack_with_no_layer": 0.24}, "left_out_of_the_mean_because": "the gap was under 0.2 eV", "r2SCAN": {"vacuum_step_hafnia_less_silica_eV": -3.479, "slab_gap_eV": 0.187, "highest_filled_state_shares": {"O": 0.95, "Si": 0.04, "Hf": 0.0, "B": 0.01, "Sn": 0.01}, "lowest_empty_state_shares": {"O": 0.52, "Si": 0.0, "Hf": 0.03, "B": 0.03, "Sn": 0.43}, "threshold_shift_V": 1.624, "largest_force_left_eV_per_angstrom": 0.569, "dopants": {"B": {"effective_coordination_number": 3.1, "oxygen_bond_angstrom": 1.39, "share_of_its_oxygens_on_Si": 0.47, "share_of_its_oxygens_on_Hf": 0.29}, "Sn": {"effective_coordination_number": 4.47, "oxygen_bond_angstrom": 2.02, "share_of_its_oxygens_on_Si": 0.1, "share_of_its_oxygens_on_Hf": 0.6}}, "Si_O_Si_bridges": 42, "oxygens_on_one_Si": 12, "O_O_bonds": 0}, "structure_from_the_learned_potentials": {"cell_angstrom": [10.5, 10.5, 29.0], "elements": "O O O O O O O O O O Si O O Si O Si O Si Si Si O O Si O Si Si O O O O O O O O O Si Si Si Si O O O O Si Si Si Si O O O O O O Si O Si Si Si O Si Si O O O Si O O O O O O O Hf O O Hf O O O Hf Hf O Hf O Hf Hf Hf Hf O Hf O O Hf O O O Hf Hf Hf O O O O O O O O O O O O Hf Hf O Hf Hf O O O Hf O O Hf O O O O O Hf O O O O O O Hf O O Hf O O O O Hf O B B B O O O O B O B O O Sn O B O Sn O O O", "tags": "000000101001100110010111001110000001011111110011010100101011101010111111111211222211112211212122112222211112221211221211111121212122122122112222111111111111111111111", "positions_angstrom": [[5.554, 1.892, 6.328], [6.562, 4.452, 5.82], [10.26, 9.547, 7.766], [0.335, 1.472, 8.884], [4.855, 10.169, 7.693], [3.696, 0.195, 5.352], [4.311, 5.221, 14.259], [0.95, 10.071, 5.439], [6.674, 7.124, 17.937], [6.982, 8.707, 7.794], [5.445, 3.518, 6.622], [3.499, 7.561, 13.182], [4.812, 1.288, 11.331], [2.313, 3.588, 6.256], [0.058, 5.784, 8.031], [3.492, 7.309, 9.748], [5.919, 6.68, 12.843], [0.138, 5.9, 6.417], [1.889, 1.726, 8.488], [4.659, 6.769, 13.937], [4.656, 7.613, 8.598], [2.051, 7.239, 8.962], [10.259, 6.453, 15.734], [8.109, 3.919, 9.826], [2.177, 0.62, 5.812], [10.296, 10.442, 9.094], [7.385, 4.567, 12.253], [1.979, 1.214, 11.841], [8.638, 2.171, 11.673], [8.821, 9.131, 5.735], [3.919, 3.954, 6.164], [5.776, 3.847, 8.212], [0.394, 7.495, 6.067], [2.238, 0.575, 7.42], [6.264, 9.827, 5.552], [5.585, 10.333, 11.491], [7.304, 8.705, 6.18], [3.303, 1.858, 11.142], [0.759, 6.336, 9.332], [10.493, 5.75, 14.318], [8.874, 0.109, 9.882], [6.256, 5.649, 10.198], [3.437, 8.42, 10.86], [2.55, 4.892, 11.134], [7.601, 5.665, 6.262], [6.919, 4.729, 9.016], [8.657, 0.56, 11.458], [4.645, 9.543, 12.524], [7.612, 5.646, 7.885], [3.67, 5.86, 10.486], [9.173, 5.46, 5.816], [10.038, 0.037, 12.239], [2.057, 3.175, 7.804], [10.387, 9.056, 6.223], [0.884, 9.846, 10.166], [5.102, 0.3, 6.208], [6.834, 6.011, 11.704], [5.566, 8.991, 8.558], [1.287, 5.0, 10.092], [1.137, 10.296, 11.734], [8.531, 3.749, 11.424], [7.103, 7.134, 5.725], [8.056, 7.052, 11.361], [1.957, 2.213, 5.39], [0.268, 5.598, 12.766], [1.336, 4.87, 5.906], [5.792, 9.595, 10.034], [9.908, 4.443, 11.969], [3.241, 3.461, 11.403], [9.982, 7.153, 9.942], [3.034, 1.622, 9.57], [10.263, 7.046, 12.225], [4.757, 2.668, 18.13], [3.173, 3.709, 16.969], [9.846, 5.084, 16.609], [1.366, 6.993, 22.116], [8.319, 6.839, 20.113], [8.293, 10.237, 16.194], [8.365, 5.628, 23.591], [10.116, 4.328, 23.22], [4.868, 1.744, 22.119], [4.868, 5.625, 23.588], [10.061, 5.773, 19.491], [1.074, 4.528, 18.903], [1.637, 2.714, 18.169], [8.329, 8.404, 17.42], [6.614, 9.577, 23.218], [6.618, 4.332, 23.218], [1.159, 2.058, 16.23], [6.561, 0.069, 19.536], [6.614, 8.105, 21.826], [6.555, 1.433, 18.077], [1.365, 1.743, 22.12], [1.378, 9.521, 19.608], [1.364, 8.433, 23.641], [8.364, 0.375, 23.595], [4.77, 8.033, 17.294], [10.172, 0.278, 19.382], [10.114, 9.579, 23.219], [3.117, 2.854, 21.834], [10.116, 2.855, 21.832], [8.363, 8.434, 23.638], [4.869, 3.185, 23.645], [3.448, 3.631, 19.359], [9.937, 7.331, 18.279], [4.864, 6.4, 20.013], [1.401, 1.555, 19.937], [4.862, 0.375, 23.59], [10.116, 8.104, 21.828], [3.116, 8.106, 21.828], [10.033, 1.964, 18.238], [8.365, 6.993, 22.113], [3.018, 5.524, 19.488], [1.083, 7.212, 16.242], [4.865, 6.993, 22.114], [3.117, 4.328, 23.221], [8.311, 1.484, 20.059], [1.366, 5.624, 23.589], [8.211, 3.389, 16.526], [6.722, 5.764, 19.469], [1.42, 6.831, 19.952], [6.242, 0.66, 15.255], [1.45, 8.086, 18.012], [3.184, 1.306, 17.996], [8.367, 3.186, 23.645], [8.355, 9.624, 19.119], [10.113, 5.576, 21.633], [1.773, 3.421, 14.357], [8.366, 1.742, 22.12], [4.872, 1.404, 19.999], [1.365, 3.182, 23.648], [3.108, 0.327, 21.634], [8.554, 4.462, 19.355], [3.116, 5.578, 21.634], [10.111, 0.326, 21.635], [3.216, 10.452, 19.434], [4.865, 8.433, 23.642], [6.613, 0.327, 21.634], [8.076, 2.782, 18.389], [4.976, 9.338, 19.353], [1.363, 0.374, 23.593], [6.617, 5.577, 21.631], [6.618, 2.855, 21.831], [3.114, 9.58, 23.219], [2.063, 9.305, 12.574], [5.404, 1.736, 15.174], [9.403, 7.105, 11.175], [9.336, 3.909, 16.028], [3.252, 6.736, 17.922], [6.342, 9.471, 17.002], [4.492, 1.944, 14.188], [0.025, 9.719, 17.499], [3.421, 8.698, 12.307], [10.01, 3.23, 15.041], [0.854, 2.925, 15.188], [9.007, 7.491, 15.78], [3.108, 9.23, 17.602], [10.403, 0.083, 15.589], [5.381, 2.734, 16.138], [6.924, 10.391, 16.127], [4.943, 7.478, 15.416], [3.641, 3.584, 15.02], [7.179, 0.054, 11.952], [6.204, 3.997, 18.671], [1.845, 5.392, 12.498]]}, "structure_after_r2SCAN": {"cell_angstrom": [10.5, 10.5, 29.0], "elements": "O O O O O O O O O O Si O O Si O Si O Si Si Si O O Si O Si Si O O O O O O O O O Si Si Si Si O O O O Si Si Si Si O O O O O O Si O Si Si Si O Si Si O O O Si O O O O O O O Hf O O Hf O O O Hf Hf O Hf O Hf Hf Hf Hf O Hf O O Hf O O O Hf Hf Hf O O O O O O O O O O O O Hf Hf O Hf Hf O O O Hf O O Hf O O O O O Hf O O O O O O Hf O O Hf O O O O Hf O B B B O O O O B O B O O Sn O B O Sn O O O", "tags": "000000101001100110010111001110000001011111110011010100101011101010111111111211222211112211212122112222211112221211221211111121212122122122112222111111111111111111111", "positions_angstrom": [[5.554, 1.892, 6.328], [6.562, 4.452, 5.82], [10.26, 9.547, 7.766], [0.335, 1.472, 8.884], [4.855, 10.169, 7.693], [3.696, 0.195, 5.352], [4.375, 4.949, 14.107], [0.95, 10.071, 5.439], [6.911, 6.572, 17.792], [6.982, 8.707, 7.794], [5.445, 3.518, 6.622], [3.52, 7.401, 13.189], [4.832, 1.151, 11.335], [2.313, 3.588, 6.256], [0.058, 5.784, 8.031], [3.531, 7.249, 9.741], [5.989, 6.552, 12.828], [0.138, 5.9, 6.417], [1.889, 1.726, 8.488], [4.692, 6.538, 13.821], [4.656, 7.613, 8.598], [2.103, 7.164, 8.96], [10.41, 5.729, 15.569], [8.074, 3.813, 9.764], [2.177, 0.62, 5.812], [10.296, 10.442, 9.094], [7.541, 4.531, 12.228], [2.034, 1.131, 11.876], [8.556, 2.062, 11.704], [8.821, 9.131, 5.735], [3.919, 3.954, 6.164], [5.776, 3.847, 8.212], [0.394, 7.495, 6.067], [2.238, 0.575, 7.42], [6.264, 9.827, 5.552], [5.608, 10.206, 11.515], [7.304, 8.705, 6.18], [3.347, 1.757, 11.123], [0.842, 6.228, 9.321], [10.481, 4.952, 14.181], [8.889, 0.056, 9.92], [6.312, 5.634, 10.222], [3.431, 8.34, 10.888], [2.658, 4.775, 11.07], [7.601, 5.665, 6.262], [6.919, 4.729, 9.016], [8.657, 0.455, 11.491], [4.68, 9.398, 12.561], [7.612, 5.646, 7.885], [3.752, 5.807, 10.499], [9.173, 5.46, 5.816], [10.065, -0.019, 12.306], [2.057, 3.175, 7.804], [10.387, 9.056, 6.223], [0.882, 9.834, 10.184], [5.102, 0.3, 6.208], [6.948, 5.962, 11.685], [5.566, 8.991, 8.558], [1.427, 4.866, 10.003], [1.166, 10.226, 11.747], [8.548, 3.616, 11.313], [7.103, 7.134, 5.725], [8.131, 7.042, 11.379], [1.957, 2.213, 5.39], [0.309, 5.267, 12.634], [1.336, 4.87, 5.906], [5.818, 9.513, 10.059], [10.02, 4.204, 11.697], [3.365, 3.36, 11.418], [10.179, 7.023, 10.14], [3.027, 1.576, 9.573], [10.205, 6.759, 12.458], [4.986, 2.086, 17.954], [3.345, 3.124, 16.766], [10.096, 4.327, 16.47], [1.598, 6.391, 21.95], [8.543, 6.272, 19.942], [8.541, 9.773, 15.944], [8.598, 5.025, 23.425], [10.348, 3.726, 23.054], [5.1, 1.142, 21.953], [5.1, 5.022, 23.422], [10.296, 5.234, 19.347], [1.279, 3.936, 18.765], [1.947, 2.19, 18.023], [8.536, 7.782, 17.234], [6.846, 8.974, 23.052], [6.851, 3.729, 23.052], [1.562, 1.226, 15.892], [6.795, -0.512, 19.387], [6.847, 7.502, 21.66], [6.766, 0.844, 17.914], [1.597, 1.14, 21.954], [1.565, 8.911, 19.422], [1.597, 7.831, 23.475], [8.596, -0.227, 23.429], [4.995, 7.511, 17.213], [10.427, -0.384, 19.28], [10.346, 8.976, 23.053], [3.349, 2.252, 21.668], [10.348, 2.252, 21.666], [8.595, 7.832, 23.472], [5.102, 2.582, 23.479], [3.631, 3.039, 19.164], [10.174, 6.813, 18.143], [5.088, 5.831, 19.822], [1.562, 0.987, 19.729], [5.095, -0.227, 23.424], [10.348, 7.502, 21.662], [3.348, 7.503, 21.662], [10.229, 1.257, 17.848], [8.598, 6.39, 21.947], [3.239, 4.964, 19.338], [1.248, 6.462, 16.084], [5.097, 6.39, 21.948], [3.349, 3.726, 23.055], [8.6, 0.942, 19.858], [1.599, 5.021, 23.423], [8.413, 2.659, 16.358], [6.953, 5.202, 19.327], [1.654, 6.245, 19.775], [6.446, 0.246, 15.136], [1.69, 7.465, 17.751], [3.426, 0.731, 17.854], [8.599, 2.583, 23.479], [8.606, 9.063, 18.926], [10.345, 4.973, 21.467], [1.976, 3.026, 14.296], [8.598, 1.139, 21.954], [5.108, 0.804, 19.83], [1.598, 2.58, 23.482], [3.341, -0.276, 21.468], [8.795, 3.914, 19.167], [3.348, 4.975, 21.468], [10.344, -0.276, 21.469], [3.438, 9.858, 19.277], [5.098, 7.83, 23.476], [6.845, -0.276, 21.468], [8.216, 2.246, 18.289], [5.228, 8.765, 19.15], [1.595, -0.228, 23.427], [6.85, 4.974, 21.465], [6.851, 2.253, 21.665], [3.347, 8.977, 23.053], [2.066, 9.201, 12.603], [5.642, 1.352, 15.037], [9.491, 6.975, 11.304], [9.549, 3.194, 15.907], [3.46, 6.178, 17.763], [6.636, 8.934, 16.778], [4.742, 1.608, 14.056], [0.284, 9.205, 17.225], [3.445, 8.581, 12.317], [10.249, 2.308, 15.021], [1.184, 2.244, 14.985], [9.145, 6.74, 15.703], [3.311, 8.677, 17.487], [10.273, 0.249, 16.046], [5.641, 2.331, 16.024], [7.124, 9.921, 15.935], [5.043, 7.099, 15.354], [3.888, 3.264, 14.824], [7.2, -0.092, 12.012], [6.431, 3.398, 18.571], [1.901, 5.2, 12.446]]}, "run_times": ["melt and quench of 2 cells with the learned potential PET-MAD, 64 runs (165 atoms): 3,891 to 7,274 s each on 4 vCPUs (AMD EPYC).", "r²SCAN relaxation, 127 runs (165 atoms): 132 to 909 s each on 16 vCPUs (AMD EPYC, Intel Xeon).", "HSE06 single point, 4 runs (165 atoms): 714 to 772 s each on 16 vCPUs (Intel Xeon)."]}